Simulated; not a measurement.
{"formula": "Rb2BeGeSe4", "space_group": "Fddd", "property": "spin–orbit splittings at the band edges", "method": {"name": "r²SCAN with spin–orbit coupling", "program": "dft", "known_error": "In our tests on 11 semiconductors with no atom heavier than tellurium, r²SCAN's split-off energies were typically 5% under the measured ones (in Carrier and Wei, arXiv:cond-mat/0403409), while its gaps are usually too narrow, and its spin splittings have had only one test against measurement (Sakano et al., arXiv:1205.3005)."}, "notes": ["The bands, and so the gap, were made self-consistent with spin–orbit coupling, with no atom moved.", "The crystal has an inversion, which with time reversal keeps every level twofold, so no band's spins are split.", "Coordinates of k are in the reciprocal axes of the conventional cell.", "The remaining notes are on the crystal's structure and ground state.", "The gap in r²SCAN+rVV10 is typically 20 to 30% too narrow, by our tests."], "structure": {"origin_choice": 2, "cell": {"a": 5.843, "b": 13.455, "c": 24.11}, "sites": [["Rb", "16g", 0.125, 0.125, 0.3056], ["Be", "8a", 0.125, 0.125, 0.125], ["Ge", "8b", 0.125, 0.125, 0.625], ["Se", "32h", 0.1157, 0.2812, 0.4275]], "relaxed_in": "r²SCAN+rVV10", "starting_structure": "a calculated one from the Alexandria database"}, "values": {"r²SCAN_gap_without_the_coupling_eV": 2.1, "r²SCAN_gap_with_the_coupling_eV": 2.1, "valence_top_at": "Γ", "conduction_bottom_at": "near k = (0.42, 0.71, 0)", "valence_spin_splitting_meV": 0, "valence_spin_splitting_coefficient_α_eV_Å": 0, "conduction_spin_splitting_meV": 0, "conduction_spin_splitting_coefficient_α_eV_Å": 0}, "ground_state": {"method": "r²SCAN+rVV10", "program": "dft", "energy_above_hull_meV_per_atom": 29, "magnetic_order": "none"}, "notes_on_the_results": {"notes": ["Without the coupling, neither edge is a threefold level that lies clear of the other bands, so no split-off energy is given."]}, "run_times": {"this_property": ["r²SCAN single point, 2 runs (16 atoms): 8 s (20 k-points) and 27 s (80 k-points) on 4 vCPUs (Intel Xeon).", "r²SCAN single point with band energies, 2 runs (16 atoms, 20 k-points): 9 s (bands at 31 k-points) and 18 s (bands at 64 k-points) on 16 vCPUs (Intel Xeon).", "r²SCAN single point with band energies (16 atoms, 20 k-points, bands at 21 k-points): 32 s on 4 vCPUs (Intel Xeon).", "r²SCAN+SOC single point with band energies (16 atoms, 20 k-points, with a search for the band edges over many further k-points): 28 s on 16 vCPUs (Intel Xeon).", "Together these used 19 vCPU-minutes."]}}